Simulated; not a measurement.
{"formula": "Li2Nb4O11", "space_group": "C2/m", "property": "lattice thermal conductivity", "of": {"temperature_K": 300}, "method": {"name": "harmonic phonons by finite displacements in r²SCAN+rVV10", "program": "Our DFT code for the forces and phonopy 4.13 for the interpolation, with our own scripts for the force constants and sums", "known_error": "In our tests of r²SCAN, 11 of 136 crystals with a measured structure had an imaginary mode, and in 7 crystals whose lowest mode was at 20i to 73i cm⁻¹, VASP's lay within 9 cm⁻¹ of it."}, "notes": ["The remaining notes are on the crystal's structure and ground state.", "In a wide-gap oxide of Ti, V, Nb, Ta, Mo or W, the gap in r²SCAN+rVV10 is typically 0 to 15% below the measured edge of absorption, by our tests."], "caution": "Some of these results are doubtful; see the notes after them.", "structure": {"cell": {"a": 15.496, "b": 3.727, "c": 11.072, "beta": 133.59}, "sites": [["Li", "4i", 0.1476, 0, 0.8539], ["Nb", "4i", 0.1709, 0, 0.1832], ["Nb", "4i", 0.3867, 0, 0.6141], ["O", "2a", 0, 0, 0], ["O", "4i", 0.1585, 0, 0.3914], ["O", "4i", 0.2179, 0, 0.0765], ["O", "4i", 0.3433, 0, 0.4117], ["O", "4i", 0.3391, 0, 0.7653], ["O", "4i", 0.4564, 0, 0.2345]], "relaxed_in": "r²SCAN+rVV10", "starting_structure": "a calculated one from the Alexandria database"}, "values": {"conductivity_W_per_m_K": null}, "ground_state": {"method": "r²SCAN+rVV10", "program": "our DFT code", "energy_above_hull_meV_per_atom": 100, "magnetic_order": "none"}, "notes_on_the_results": {"notes": ["No conductivity was calculated, since the Boltzmann equation needs every phonon to be real.", "There are imaginary modes at 6 of the 6 wavevectors that were calculated. The lowest calculated mode is 160i cm⁻¹ at Γ. It has 88% of its kinetic energy on Li and 11% on O, and moves the atoms mostly along b. Li moves furthest. So the crystal would distort at 0 K, unless zero-point motion prevents it. Heat can make such a structure stable, which harmonic phonons can't show.", "The remaining notes are on the crystal's structure and ground state.", "Another structure of this formula, one from the Materials Project in space group C2/c, lies 45 meV per atom below the crystal."]}, "run_times": {"this_property": ["Our DFT code, r²SCAN+rVV10 single point, 147 runs: from 6 s (17 atoms, 64 k-points) to 24 s (34 atoms, 32 k-points) on 16 vCPUs (AMD EPYC), summing to 35 min.", "Our DFT code, r²SCAN DFPT permittivity and Born charges with their ground state (17 atoms, 48 k-points, further k-points of its own for the field's response): 15 s on 16 vCPUs (AMD EPYC).", "phonopy, phonon spectrum and thermal properties from given force constants (17 atoms): 7 s on 4 vCPUs (AMD EPYC).", "phonopy, phonon density of states from given force constants (17 atoms): 4 s on 4 vCPUs (AMD EPYC).", "Together these used 9.5 vCPU-hours."]}}